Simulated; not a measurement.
{"formula": "K3LiPb2O6", "space_group": "C2/m", "property": "band gap", "method": {"name": "HSE06, without phonons or spin–orbit coupling, but for the values that name the coupling", "program": "dft", "known_error": "In our tests on 150 semiconductors to which it gave 1 to 4 eV, HSE06 missed the measured gap by 0.3 eV on average, and was up to about 1 eV too narrow in ionic ones."}, "notes": ["HSE06's band edges were sought on its k-mesh, at points where the ground state's bands lie at or near their edges, and where its own levels pointed to a narrower gap. So a place that symmetry doesn't fix is usually taken from those bands, and is only rough.", "The change that spin–orbit coupling makes to the gap is from HSE06 made self-consistent with it.", "Coordinates of k are in the reciprocal axes of the conventional cell."], "values": {"band_gap_eV": 2.83, "gap_type": "indirect", "valence_top_at": "near k = (0.25, 0.75, 0)", "conduction_bottom_at": "Γ", "least_direct_gap_eV": 2.93, "least_direct_gap_at": "Γ", "band_gap_with_spin_orbit_eV": 2.83, "least_direct_gap_with_spin_orbit_eV": 2.93}, "structure": {"cell": {"a": 5.774, "b": 10.045, "c": 6.4, "beta": 107.22}, "sites": [["K", "2a", 0, 0, 0], ["K", "4g", 0, 0.3431, 0], ["Li", "2d", 0, 0.5, 0.5], ["Pb", "4h", 0, 0.167, 0.5], ["O", "4i", 0.2161, 0, 0.6872], ["O", "8j", 0.2399, 0.3242, 0.6938]], "relaxed_in": "r²SCAN", "starting_structure": "a calculated one from the Alexandria database"}, "ground_state": {"method": "r²SCAN", "program": "dft", "energy_above_hull_meV_per_atom": 0, "band_gap_eV": 2.02, "band_gap_with_spin_orbit_eV": 2.03, "magnetic_order": "none"}, "run_times": {"this_property": ["HSE06 single point with band energies, 2 runs (12 atoms): 11 s (3×3×3 k-mesh, bands at 2 k-points) and 15 s (4×4×4 k-mesh, bands at 1 k-point) on 16 vCPUs (AMD EPYC).", "HSE06+SOC single point with band energies (12 atoms, 3×3×3 k-mesh, bands at 2 k-points): 65 s on 16 vCPUs (AMD EPYC).", "Together these used 24 vCPU-minutes."]}}